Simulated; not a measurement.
{"material": "PtSb on GaN(0001)", "family": "contacts to nitride semiconductors", "design": {"semiconductor": "GaN", "face": "(0001)", "contact": "PtSb"}, "name": "PtSb on GaN(0001)", "semiconductor": "GaN", "semiconductor_face": "(0001)", "contact": "PtSb", "contact_structure": "relaxed from COD 1538731", "contact_space_group": "P6_3/mmc", "spin": "none, so any magnetic order is left out", "terminating_element": null, "segregated_element": null, "method": "Periodic cells of alternating semiconductor and contact, each with two interfaces and its own orientation of the contact, which takes the strain. The learned potential PET-MAD chose each cell's endings and arrangement. Our DFT code then relaxed all but the semiconductor's middle in r²SCAN (PAW, 480 eV). A barrier joins r²SCAN's Fermi level to the bulk's HSE06 band edges through the electrostatic potential in that middle, with spin–orbit coupling in the valence edge. It is the named face's, and the interface energy is the mean of that face's and the opposite one's. The interface energy is against the bulk semiconductor and the strained contact, whose strain energy is the learned potential's, at the chemical potentials given, which are in the middle of any range that is left free, and against the pure element for any added atoms. That with no reservoir has each cell at the potentials that favour it least, of those that the two crystals allow. A relaxation has settled once its forces are under 0.12 eV/Å and the next step promises under 0.03 eV, or once they are under 0.35 eV/Å and two steps have gained under 0.03 eV.", "check_against_measurements": {"summary": "This method failed its comparison with measurements on such contacts. Against published electron barriers of 13 contacts on GaN and AlN, it was 1.16 eV off (root mean square), though studies of n-type and p-type layers differ by more than that among themselves. Within one study, the difference between two contacts was 1.00 eV off, which is worse than the 0.42 eV of predicting none. AlGaN₂, BN, most compounds and interface energies are unchecked. That comparison came before the search was made to favour stoichiometric faces, and a rerun of most of its cases was still worse than predicting none. The calculated gaps of GaN and AlN are 3.15 and 5.61 eV, against a measured 3.43 (Liu et al., MRS Proceedings) and 6.02 (Physical Review B 82, 075208, 2010). So these values are this method's, and aren't known to be a real contact's.", "properties": {}}, "notes": ["with one cell, the barrier is that of the arrangement found, and another search could give a different one", "on this polar face the barrier is rough, as the potential's slope in the semiconductor's middle is followed in a straight line to the face", "every interface is clean and at 0 K; the search lets the outer 3 to 4 Å of each crystal mix, which for a reactive metal can take up most or all of the contact, as that may be only 11 Å thick", "the search is short and can miss the lowest arrangement, and the barriers have no image lowering or band bending", "the k-mesh is shifted to leave out the zone's centre, so states at a band's very edge aren't sampled; a negative barrier means that the Fermi level lies in the band, and its size is rough", "VASP supplied the band edges' small steps from the k-mesh to the true extrema, and the spin–orbit shift", "in choosing the cells, any more or less N than a stoichiometric face has was priced at whichever end of the semiconductor's range of chemical potentials favours it least", "the search could add or remove outer atoms, so the element that meets the contact needn't be the one that usually ends this face"], "electron_barrier_eV": 1.0, "hole_barrier_eV": 2.16, "hse06_band_gap_eV": 3.15, "interface_energy_J_per_m2": 1.36, "interface_energy_with_no_reservoir_J_per_m2": 1.42, "values_are": "means over the cells", "cells_without_a_result": 0, "barrier_standard_error_eV": 0.27, "barrier_standard_error_is": "from the 0.27 eV by which such a contact's cells usually scatter", "chemical_potentials_against_the_elements_eV": {"Ga": -0.65, "N": -0.65, "Pt": -0.43, "Sb": -0.43}, "cells": [{"contact_face": "(0001)", "contact_strains_percent": [0.9, 0.9], "area_angstrom2": 61.6, "formula": "Ga63N63Pt19Sb20", "electron_barrier_eV": 1.0, "hole_barrier_eV": 2.16, "interface_energy_J_per_m2": 1.36, "rough_electron_barrier_at_the_opposite_face_eV": 1.16, "k_mesh": [4, 4, 1], "largest_force_eV_per_angstrom": 0.096, "relaxation_settled": true, "thickest_mixed_layer_angstrom": 0.0, "contact_atoms": 39, "contact_atoms_over_3.6_angstrom_from_the_semiconductors": 25, "structure_from_the_learned_potential": {"lattice_angstrom": [[-1.594, 8.284, 0.0], [-6.377, -5.523, 0.0], [-1.031, -1.655, 37.244]], "species": ["Sb", "Sb", "Sb", "Sb", "Pt", "Pt", "Pt", "Pt", "Sb", "Sb", "Sb", "Sb", "Pt", "N", "N", "N", "N", "N", "N", "N", "Ga", "Ga", "Ga", "Ga", "Ga", "Ga", "Ga", "N", "N", "N", "N", "N", "N", "N", "Ga", "Ga", "Ga", "Ga", "Ga", "Ga", "Ga", "N", "N", "N", "N", "N", "N", "N", "Ga", "Ga", "Ga", "Ga", "Ga", "Ga", "Ga", "N", "N", "N", "N", "N", "N", "N", "Ga", "Ga", "Ga", "Ga", "Ga", "Ga", "Ga", "N", "N", "N", "N", "N", "N", "N", "Ga", "Ga", "Ga", "Ga", "Ga", "Ga", "Ga", "N", "N", "N", "N", "N", "N", "N", "Ga", "Ga", "Ga", "Ga", "Ga", "Ga", "Ga", "N", "N", "N", "N", "N", "N", "N", "Ga", "Ga", "Ga", "Ga", "Ga", "Ga", "Ga", "N", "N", "N", "N", "N", "N", "N", "Ga", "Ga", "Ga", "Ga", "Ga", "Ga", "Ga", "N", "N", "N", "N", "N", "N", "N", "Ga", "Ga", "Ga", "Ga", "Ga", "Ga", "Ga", "Sb", "Sb", "Pt", "Sb", "Sb", "Pt", "Pt", "Pt", "Pt", "Pt", "Sb", "Sb", "Sb", "Sb", "Pt", "Pt", "Pt", "Pt", "Sb", "Sb", "Sb", "Sb", "Pt", "Pt", "Pt", "Pt"], "cartesian_positions_angstrom": [[-3.529, 2.584, -15.668], [-5.822, -4.161, -15.638], [-6.68, -0.127, -15.617], [-2.235, -1.735, -15.203], [-4.743, -1.637, -14.418], [-1.689, 1.169, -14.14], [-5.768, 2.561, -14.062], [-6.561, -0.059, -12.925], [-3.928, 0.435, -12.885], [-1.716, 3.356, -12.754], [-1.677, 7.846, -12.767], [-3.958, -3.428, -12.73], [-3.102, 5.648, -12.73], [-3.268, 0.038, -10.8], [-4.697, -2.843, -10.742], [-1.582, 2.815, -10.703], [-1.602, 8.266, -10.707], [-6.386, -0.007, -10.698], [-3.175, 5.527, -10.568], [-4.777, 2.797, -10.609], [-6.349, -3.68, -10.125], [-4.807, -0.958, -10.117], [-1.657, -0.904, -10.08], [-3.227, 1.882, -10.071], [-6.306, 1.838, -10.064], [-1.569, 4.66, -9.969], [-4.722, 4.549, -9.92], [-6.37, -3.677, -8.163], [-4.781, -0.934, -8.148], [-1.608, -0.9, -8.125], [-3.172, 1.832, -8.11], [-6.383, 1.833, -8.098], [-1.589, 4.6, -8.048], [-4.776, 4.613, -8.006], [-4.779, 2.747, -7.454], [0.001, 0.006, -7.482], [-3.197, 0.0, -7.467], [-6.362, 0.001, -7.452], [-4.792, -2.757, -7.454], [-1.587, 2.748, -7.46], [-3.18, 5.547, -7.43], [-4.79, -2.759, -5.508], [-6.368, -0.001, -5.507], [-3.192, -0.004, -5.518], [-4.78, 2.756, -5.503], [-0.001, 0.004, -5.526], [-1.592, 2.756, -5.512], [-3.182, 5.532, -5.491], [-6.377, -3.684, -4.864], [-1.588, 4.6, -4.868], [-4.78, -0.921, -4.862], [-6.377, 1.843, -4.87], [-1.592, -0.912, -4.865], [-3.188, 1.838, -4.867], [-4.782, 4.602, -4.871], [-6.377, -3.682, -2.917], [-1.594, 4.602, -2.917], [-4.783, -0.92, -2.917], [-6.377, 1.841, -2.917], [-1.594, -0.92, -2.917], [-3.188, 1.841, -2.917], [-4.783, 4.602, -2.917], [-4.783, -2.761, -2.277], [-6.377, 0.0, -2.277], [-3.188, 0.0, -2.277], [-4.783, 2.761, -2.277], [0.0, 0.0, -2.277], [-1.594, 2.761, -2.277], [-3.188, 5.522, -2.277], [-4.783, -2.761, -0.32], [-6.377, 0.0, -0.32], [-3.188, 0.0, -0.32], [-4.783, 2.761, -0.32], [0.0, 0.0, -0.32], [-1.594, 2.761, -0.32], [-3.188, 5.522, -0.32], [-6.377, -3.682, 0.32], [-1.594, 4.602, 0.32], [-4.783, -0.92, 0.32], [-6.377, 1.841, 0.32], [-1.594, -0.92, 0.32], [-3.188, 1.841, 0.32], [-4.783, 4.602, 0.32], [-6.377, -3.682, 2.277], [-1.594, 4.602, 2.277], [-4.783, -0.92, 2.277], [-6.377, 1.841, 2.277], [-1.594, -0.92, 2.277], [-3.188, 1.841, 2.277], [-4.783, 4.602, 2.277], [-4.783, -2.761, 2.917], [-6.377, 0.0, 2.917], [-3.188, 0.0, 2.917], [-4.783, 2.761, 2.917], [0.0, 0.0, 2.917], [-1.594, 2.761, 2.917], [-3.188, 5.522, 2.917], [-4.783, -2.762, 4.874], [-6.379, -0.0, 4.882], [-3.191, -0.003, 4.876], [-4.78, 2.76, 4.877], [0.001, -0.002, 4.875], [-1.598, 2.76, 4.878], [-3.19, 5.523, 4.874], [-6.377, -3.682, 5.496], [-1.6, 4.602, 5.504], [-4.783, -0.922, 5.505], [-6.374, 1.844, 5.505], [-1.594, -0.921, 5.5], [-3.189, 1.835, 5.506], [-4.783, 4.603, 5.499], [-4.786, 4.604, 7.457], [-1.593, -0.921, 7.458], [-6.379, -3.683, 7.455], [-4.785, -0.922, 7.475], [-6.37, 1.849, 7.475], [-1.61, 4.603, 7.475], [-3.188, 1.828, 7.478], [-6.387, 0.002, 8.065], [-1.591, 2.755, 8.074], [-4.768, 2.776, 8.092], [-4.786, -2.772, 8.087], [-0.008, 0.003, 8.084], [-3.18, -0.018, 8.101], [-3.212, 5.534, 8.103], [-4.798, -2.767, 10.039], [-6.367, -5.513, 10.038], [-6.413, 0.004, 10.051], [-1.593, 2.744, 10.052], [-3.232, 5.54, 10.056], [-4.74, 2.785, 10.064], [-3.172, -0.048, 10.082], [-1.646, 4.588, 10.618], [-6.35, 1.855, 10.621], [-4.805, -0.924, 10.647], [-3.185, 1.803, 10.665], [-6.37, -3.685, 10.709], [-1.536, -0.931, 10.83], [-4.818, 4.632, 10.829], [-2.497, 4.862, 13.179], [-5.297, -1.354, 13.236], [-6.318, -3.762, 13.196], [-6.23, 2.368, 13.23], [-2.533, 1.294, 13.256], [-2.524, 7.45, 13.343], [-5.131, 4.798, 13.369], [-6.848, 0.239, 14.809], [-3.27, -0.919, 14.845], [-3.543, 3.044, 14.916], [-3.767, -3.296, 16.147], [-0.63, -0.574, 16.154], [-4.588, 0.892, 16.267], [-1.314, 3.608, 16.27], [-7.006, 0.436, 17.588], [-3.746, 3.268, 17.624], [-6.14, -3.802, 17.339], [-2.953, -1.01, 17.61], [-6.154, 2.792, 18.943], [-2.967, 5.491, 18.978], [-5.343, -1.441, 18.959], [-2.174, 1.306, 18.854], [-6.95, 0.441, 20.343], [-3.703, 3.142, 20.394], [-6.262, -3.666, 20.165], [-2.976, -1.07, 20.414]]}, "structure_relaxed_in_r2scan": {"lattice_angstrom": [[-1.594, 8.284, 0.0], [-6.377, -5.523, 0.0], [-1.003, -1.669, 37.212]], "species": ["Sb", "Sb", "Sb", "Sb", "Pt", "Pt", "Pt", "Pt", "Sb", "Sb", "Sb", "Sb", "Pt", "N", "N", "N", "N", "N", "N", "N", "Ga", "Ga", "Ga", "Ga", "Ga", "Ga", "Ga", "N", "N", "N", "N", "N", "N", "N", "Ga", "Ga", "Ga", "Ga", "Ga", "Ga", "Ga", "N", "N", "N", "N", "N", "N", "N", "Ga", "Ga", "Ga", "Ga", "Ga", "Ga", "Ga", "N", "N", "N", "N", "N", "N", "N", "Ga", "Ga", "Ga", "Ga", "Ga", "Ga", "Ga", "N", "N", "N", "N", "N", "N", "N", "Ga", "Ga", "Ga", "Ga", "Ga", "Ga", "Ga", "N", "N", "N", "N", "N", "N", "N", "Ga", "Ga", "Ga", "Ga", "Ga", "Ga", "Ga", "N", "N", "N", "N", "N", "N", "N", "Ga", "Ga", "Ga", "Ga", "Ga", "Ga", "Ga", "N", "N", "N", "N", "N", "N", "N", "Ga", "Ga", "Ga", "Ga", "Ga", "Ga", "Ga", "N", "N", "N", "N", "N", "N", "N", "Ga", "Ga", "Ga", "Ga", "Ga", "Ga", "Ga", "Sb", "Sb", "Pt", "Sb", "Sb", "Pt", "Pt", "Pt", "Pt", "Pt", "Sb", "Sb", "Sb", "Sb", "Pt", "Pt", "Pt", "Pt", "Sb", "Sb", "Sb", "Sb", "Pt", "Pt", "Pt", "Pt"], "cartesian_positions_angstrom": [[-3.534, 2.526, -15.659], [-5.846, -4.164, -15.622], [-6.691, -0.168, -15.602], [-2.221, -1.796, -15.228], [-4.712, -1.696, -14.374], [-1.683, 1.183, -14.108], [-5.739, 2.502, -14.036], [-6.548, -0.076, -12.897], [-3.912, 0.381, -12.905], [-1.733, 3.378, -12.755], [-1.691, 7.832, -12.78], [-3.938, -3.503, -12.709], [-3.124, 5.655, -12.716], [-3.278, 0.041, -10.811], [-4.695, -2.852, -10.74], [-1.587, 2.828, -10.71], [-1.612, 8.265, -10.717], [-6.386, -0.008, -10.686], [-3.185, 5.542, -10.549], [-4.786, 2.807, -10.605], [-6.355, -3.677, -10.139], [-4.809, -0.963, -10.122], [-1.663, -0.898, -10.082], [-3.232, 1.888, -10.084], [-6.316, 1.842, -10.071], [-1.578, 4.67, -9.968], [-4.723, 4.558, -9.909], [-6.373, -3.674, -8.166], [-4.782, -0.933, -8.145], [-1.61, -0.894, -8.12], [-3.176, 1.836, -8.115], [-6.387, 1.836, -8.097], [-1.592, 4.605, -8.044], [-4.776, 4.614, -7.995], [-4.781, 2.748, -7.458], [-0.002, 0.01, -7.485], [-3.2, 0.003, -7.47], [-6.363, 0.002, -7.457], [-4.796, -2.756, -7.456], [-1.589, 2.75, -7.465], [-3.181, 5.552, -7.432], [-4.793, -2.758, -5.506], [-6.369, 0.001, -5.507], [-3.194, -0.001, -5.516], [-4.78, 2.756, -5.504], [-0.001, 0.006, -5.524], [-1.593, 2.757, -5.512], [-3.182, 5.534, -5.489], [-6.379, -3.682, -4.866], [-1.589, 4.601, -4.871], [-4.782, -0.92, -4.864], [-6.378, 1.843, -4.872], [-1.593, -0.91, -4.868], [-3.189, 1.839, -4.869], [-4.784, 4.603, -4.876], [-6.377, -3.682, -2.917], [-1.594, 4.602, -2.917], [-4.783, -0.92, -2.917], [-6.377, 1.841, -2.917], [-1.594, -0.92, -2.917], [-3.188, 1.841, -2.917], [-4.783, 4.602, -2.917], [-4.783, -2.761, -2.277], [-6.377, 0.0, -2.277], [-3.188, 0.0, -2.277], [-4.783, 2.761, -2.277], [0.0, 0.0, -2.277], [-1.594, 2.761, -2.277], [-3.188, 5.522, -2.277], [-4.783, -2.761, -0.32], [-6.377, 0.0, -0.32], [-3.188, 0.0, -0.32], [-4.783, 2.761, -0.32], [0.0, 0.0, -0.32], [-1.594, 2.761, -0.32], [-3.188, 5.522, -0.32], [-6.377, -3.682, 0.32], [-1.594, 4.602, 0.32], [-4.783, -0.92, 0.32], [-6.377, 1.841, 0.32], [-1.594, -0.92, 0.32], [-3.188, 1.841, 0.32], [-4.783, 4.602, 0.32], [-6.377, -3.682, 2.277], [-1.594, 4.602, 2.277], [-4.783, -0.92, 2.277], [-6.377, 1.841, 2.277], [-1.594, -0.92, 2.277], [-3.188, 1.841, 2.277], [-4.783, 4.602, 2.277], [-4.783, -2.761, 2.917], [-6.377, 0.0, 2.917], [-3.188, 0.0, 2.917], [-4.783, 2.761, 2.917], [0.0, 0.0, 2.917], [-1.594, 2.761, 2.917], [-3.188, 5.522, 2.917], [-4.782, -2.761, 4.87], [-6.377, -0.002, 4.877], [-3.189, -0.003, 4.871], [-4.78, 2.758, 4.872], [0.002, -0.003, 4.871], [-1.597, 2.759, 4.873], [-3.189, 5.522, 4.869], [-6.376, -3.683, 5.496], [-1.599, 4.601, 5.504], [-4.781, -0.922, 5.509], [-6.373, 1.842, 5.506], [-1.594, -0.922, 5.502], [-3.189, 1.833, 5.509], [-4.782, 4.6, 5.5], [-4.783, 4.6, 7.45], [-1.592, -0.923, 7.455], [-6.375, -3.684, 7.447], [-4.782, -0.922, 7.471], [-6.366, 1.845, 7.467], [-1.607, 4.601, 7.463], [-3.187, 1.824, 7.47], [-6.386, -0.001, 8.075], [-1.59, 2.752, 8.075], [-4.765, 2.772, 8.101], [-4.781, -2.773, 8.089], [-0.002, -0.0, 8.087], [-3.177, -0.02, 8.116], [-3.206, 5.529, 8.107], [-4.79, -2.768, 10.036], [-6.362, -5.516, 10.033], [-6.41, -0.004, 10.047], [-1.592, 2.74, 10.036], [-3.221, 5.531, 10.054], [-4.741, 2.778, 10.064], [-3.168, -0.048, 10.092], [-1.639, 4.575, 10.634], [-6.349, 1.846, 10.641], [-4.803, -0.928, 10.662], [-3.18, 1.804, 10.688], [-6.371, -3.683, 10.693], [-1.526, -0.939, 10.828], [-4.811, 4.624, 10.823], [-2.478, 4.873, 13.189], [-5.324, -1.352, 13.24], [-6.302, -3.758, 13.17], [-6.276, 2.35, 13.228], [-2.532, 1.345, 13.27], [-2.572, 7.464, 13.336], [-5.121, 4.796, 13.359], [-6.838, 0.224, 14.827], [-3.306, -0.853, 14.83], [-3.508, 3.079, 14.952], [-3.782, -3.257, 16.148], [-0.596, -0.526, 16.161], [-4.601, 0.929, 16.287], [-1.316, 3.666, 16.326], [-7.05, 0.5, 17.627], [-3.84, 3.306, 17.634], [-6.149, -3.782, 17.341], [-2.911, -1.034, 17.586], [-6.188, 2.791, 18.931], [-2.958, 5.446, 18.991], [-5.33, -1.444, 18.973], [-2.192, 1.239, 18.897], [-6.947, 0.387, 20.37], [-3.671, 3.05, 20.379], [-6.261, -3.654, 20.172], [-2.954, -1.185, 20.41]]}}], "notes_on_the_results": {"notes": ["the search could add or remove atoms at the chemical potentials given, as if from a reservoir, and the interface energy includes what that gained; had the two crystals been their only source, with pure elements left over, the same cells would give 1.42 J/m², or less if those elements reacted in turn"]}, "run_times": ["structure search with the learned potential PET-MAD, 2 runs (165 to 174 atoms): 1,178 to 1,239 s each on 16 vCPUs (AMD EPYC).", "r²SCAN relaxation in our DFT code (165 atoms): 237 s on 16 vCPUs (Intel Xeon).", "r²SCAN single point in our DFT code (165 atoms): 1,581 s on 16 vCPUs (Intel Xeon)."]}